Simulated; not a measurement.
{"formula": "CsOH·3H2O", "space_group": "P2_1/c", "property": "point defect", "of": {"defect": "Ca on Cs's site"}, "method": {"name": "r²SCAN+rVV10 supercell at one k-point, searched from several starting structures in PBEsol, relaxed in VASP, given its energies by single points in our DFT code, corrected for its size, and set against HSE06's band edges", "program": "VASP 6.6.1 for the supercells' structures, with our DFT code for their energies, our DFT code for the band edges and the permittivity, and pydefect 0.10.1 for the correction", "known_error": "Twenty donors' levels were 0.15 eV from measured ones on average, but the seven deeper than 0.1 eV were 0.4 off and the worst 1.4; formation energies were 0.5 eV off for Schottky and Frenkel pairs, nearly all in halides, and a like calculation of neutral oxygen vacancies was 0.8 eV off. All those tests but the oxygen vacancies' had VASP's energies for the supercells, and not our DFT code's. The cells weren't relaxed again in our DFT code, which would usually change the energies only slightly. A capture's relaxation and emission peak are more sensitive to that."}, "notes": ["Charges from +1 to −1 were calculated, in a supercell of 96 atoms whose images lie 10.4 Å apart. There, at one mean-value k-point, away from Γ, VASP relaxed eleven defect structures with PBEsol, and then, with r²SCAN+rVV10, the best at each charge that the defect held. A relaxation stops, often at its first step in the second functional, once it is predicted to gain under 4 meV more in the first or 8 meV in the second, and that gain is counted. One that runs out of steps may have up to 50 meV left. The size correction (after Kumagai and Oba) uses a static permittivity of 6.7 to 7.7 by axis.", "The remaining notes are on the crystal's structure and ground state.", "The gap in r²SCAN+rVV10 is typically 20 to 30% too narrow, by our tests."], "caution": "Some of these results are doubtful; see the notes after them.", "values": {"host_band_gap_eV": 6.51, "stable_charges": [1, 0], "transition_levels": [{"charges": "+1/0", "above_valence_band_eV": 5.69, "below_conduction_band_eV": 0.82}], "formation_energy_with_fermi_level_at_valence_band_top_eV": {"+1": -1.89, "0": 3.8}, "formation_energy_with_fermi_level_in_mid_gap_eV": 1.37, "growth_for_these_energies": {"favours_the_defect": "most", "chemical_potentials_from_elements_at_0_K_eV": {"Ca": -5.28, "Cs": -2.58}, "in_equilibrium_with": ["H₂ gas at 1000 K and 1 bar", "solid H₂O from the Materials Project", "solid Ca(OH)₂ from the Materials Project"]}, "unpaired_electrons": {"+1": 0, "0": 1}, "capture_of_a_carrier": {"charge_before": 0, "captures": "hole", "zero_phonon_line_eV": 5.69, "relaxation_energy_eV": 0.78, "mean_phonon_energy_meV": 119, "huang_rhys_factor": null, "classical_barrier_to_nonradiative_capture_eV": null, "emission_peak_if_radiative_eV": 4.91, "emission_width_at_300_K_eV": 0.73}}, "structure": {"cell": {"a": 8.597, "b": 5.923, "c": 12.125, "beta": 127.78}, "sites": [["Cs", "4e", 0.1822, 0.1578, 0.2428], ["O", "4e", 0.002, 0.7067, 0.0973], ["O", "4e", 0.2696, 0.6281, 0.4361], ["O", "4e", 0.3042, 0.5345, 0.111], ["O", "4e", 0.4957, 0.1831, 0.1369], ["H", "4e", 0.1129, 0.1207, 0.4807], ["H", "4e", 0.1152, 0.6448, 0.1048], ["H", "4e", 0.3013, 0.6491, 0.0518], ["H", "4e", 0.3419, 0.5129, 0.5102], ["H", "4e", 0.3532, 0.6577, 0.4073], ["H", "4e", 0.4294, 0.6295, 0.263], ["H", "4e", 0.4235, 0.1724, 0.6268]], "relaxed_in": "r²SCAN+rVV10", "starting_structure": "a measured one from the Crystallography Open Database"}, "ground_state": {"method": "r²SCAN+rVV10", "program": "our DFT code", "energy_above_hull_meV_per_atom": 0, "magnetic_order": "none"}, "notes_on_the_results": {"notes": ["Aligned by the mean electrostatic potential, HSE06's valence-band top lies 0.78 eV below r²SCAN+rVV10's, and its conduction-band bottom 0.38 eV above r²SCAN+rVV10's, whose gap is 5.35 eV with the supercell's settings. Unless it is said below, a deep level stays put while those edges move, so its depth changes by that edge's shift.", "The formation energies and levels are from single points in our DFT code with r²SCAN+rVV10, at the same k-point, on the structures that VASP relaxed: the perfect cell's and the defect's at charges of +1, 0 and −1. The elements' energies are our DFT code's too, as the chemical potentials are. The structures, the spins, the orbitals that decide which states count and the relaxation that follows a capture are VASP's. So are r²SCAN's own gap and band edges above, and the energy by which the perfect crystal traps a carrier, which therefore compares only roughly with the energies here.", "No negative state was found to be stable in the gap (though the crossing (0/−1) lies only 0.27 eV inside the conduction band).", "At a charge of +1, it has 5 O at 2.30 to 2.47 Å and 8 H at 2.74 to 3.01 Å, where Cs had 11 O at 3.05 to 3.71 Å and 18 H at 3.14 to 3.71 Å (of which 6 O are now 3.60 to 4.76 Å away and 10 H are now 3.84 to 4.65 Å away), and lies 1.2 Å off the site, and one O atom has moved 1.1 Å towards the defect's site. At a charge of 0, with one unpaired electron and 35% of the atoms' spin on one Ca, it has 5 O at 2.38 to 2.53 Å and 8 H at 2.76 to 3.10 Å, where Cs had 11 O at 3.05 to 3.71 Å and 18 H at 3.14 to 3.71 Å (of which 6 O are now 3.57 to 4.69 Å away and 10 H are now 3.75 to 4.44 Å away), and lies 1.0 Å off the site, and one O atom has moved 1.0 Å towards the defect's site.", "At a charge of −1 it or the atoms near it can rearrange, but the best such structure that was found misses being stable by 0.27 eV where it comes nearest: it has 4 O at 2.32 to 3.37 Å and 7 H at 2.76 to 3.87 Å, where Cs had 11 O at 3.05 to 3.71 Å and 18 H at 3.14 to 3.71 Å (of which 7 O are now 3.94 to 4.55 Å away and 11 H are now 3.74 to 4.39 Å away), and lies 1.0 Å off the site.", "At a charge of 0 the defect can capture a hole from the valence-band top, which frees 5.69 eV. The atoms then move, by 2.1 amu^½ Å in mass-weighted distance, and give 0.78 eV to phonons, so the emission peaks at 4.91 eV. Of that relaxation, 0.52 eV is the correction for the cell's size, mostly for the ions' polarisation beyond it. The motion and its forces are only those within the cell. By the forces that set off that motion, the phonons' mean energy is 119 meV. That makes the band 0.72 eV wide at half its height in the cold, and 0.73 eV at 300 K. The classical barrier to capture and the Huang–Rhys factor are too sensitive to the small forces that were left on the initial structure to be given. Any error in HSE06's gap passes into these energies. Stiff modes rule the phonons' mean energy, and far softer ones the atoms' motion, so a Huang–Rhys factor made from that energy couldn't be trusted. The hole is taken from its band's edge, though by this method it first traps itself in this crystal, by 1.72 eV, which would lower the zero-phonon line by as much. In our tests in GaN, this method's emission peaks were 0.15 to 0.9 eV too low.", "These numbers aren't settled, and are only for information. With the Fermi level at the valence-band top, the formation energy came out at 10.58 eV at a charge of −1.", "H₂ and O₂ are taken as no richer than at 1000 K and 1 bar, and all else is at 0 K. With the Fermi level less than 1.89 eV above the valence-band top its energy is below zero, so it would form until it had pushed the Fermi level back.", "Only the nearest neighbours are listed, so longer bonds may be left out. HSE06 often makes so wide a gap too narrow, by a few tenths of an eV or, in the widest, by over 2 eV, so levels may lie further from one edge or both than is given, and one just inside the true gap may be missed. The edges' error also passes into the formation energies of charged states, and of those with a shallow or localised carrier.", "The remaining notes are on the crystal's structure and ground state.", "Its volume ends 6% smaller than in the measured structure from which it began. The calculation leaves out thermal and zero-point expansion."]}, "run_times": {"this_property": ["Our DFT code, r²SCAN single point, 2 runs (48 atoms): 7 s (24 k-points) and 13 s (80 k-points) on 16 vCPUs (AMD EPYC).", "Our DFT code, r²SCAN single point with band energies, 2 runs (48 atoms, 24 k-points): 8 s (bands at 21 k-points) and 16 s (bands at 72 k-points) on 16 vCPUs (AMD EPYC).", "Our DFT code, HSE06 single point with band energies (48 atoms, 12 k-points, bands at 2 k-points): 1.9 min on 16 vCPUs (AMD EPYC).", "Our DFT code, r²SCAN single point with band energies (48 atoms, 48 k-points, bands at 4 k-points): 9 s on 16 vCPUs (AMD EPYC).", "Our DFT code, r²SCAN DFPT Γ-point phonons, permittivity and Born charges with their ground state (48 atoms, 24 k-points, further k-points of its own for the field's response): 74 s on 16 vCPUs (AMD EPYC).", "pydefect, finite-size charge corrections, 13 runs: 2 to 3 s each on 4 vCPUs (AMD EPYC), summing to 36 s.", "Our DFT code, r²SCAN+rVV10 single point, 4 runs (96 atoms, 1 k-point): from 22 s to 71 s (spin-polarised) on 4 vCPUs (Intel Xeon), summing to 2.8 min.", "Our DFT code, r²SCAN+rVV10 single point with band energies (48 atoms, 48 k-points, bands at 4 k-points): 36 s on 4 vCPUs (Intel Xeon).", "Its runs, timed or not, include those on the perfect crystal, and any on an element, but not those behind its hull of competing phases."]}}